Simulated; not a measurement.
{"material": "amorphous La₅₆Hf₄₄ oxynitride with 13% N", "nominal_atomic_percent": {"Hf": 16.83, "La": 21.41, "N": 8.03, "O": 53.73}, "how_its_cells_were_made": "The learned potential PET-MAD-S 1.6 cooled 6 melts of about 101 atoms (starting temperature 4400 to 4500 K) at 97 to 99 K/ps, with its pressure corrected to DFT's, to 45% of their starting temperature, and then to 300 K in a few ps. VASP, in r²SCAN+rVV10 without spin, then relaxed each glass's atoms and volume at 0 K. Springs kept the hot anions from pairing. So fast a quench leaves more disorder than a real glass has, and the composition may really crystallise or unmix.", "cell": "Number 1 of 6. One cell's values scatter about the glass's.", "atoms_in_the_cell": {"Hf": 17, "La": 22, "N": 8, "O": 55}, "structure": {"method": "A learned potential's quench, last relaxed in r²SCAN+rVV10 by our DFT code.", "cubic_cell_side_angstrom": 11.669, "positions_angstrom": {"Hf": [[11.3, 7.53, 4.98], [8.85, 8.69, 6.35], [6.91, 2.73, 7.16], [8.08, 6.86, 3.49], [5.34, 1.8, 1.58], [1.49, 9.12, 10.26], [5.92, 5.52, 5.64], [10.47, 5.49, 11.16], [7.01, 11.11, 0.26], [3.95, 0.02, 10.53], [5.76, 8.71, 5.89], [10.5, 3.01, 8.79], [11.05, 4.88, 2.47], [9.52, 5.02, 5.97], [4.09, 2.88, 4.97], [2.43, 1.05, 2.28], [0.26, 10.54, 4.09]], "La": [[3.66, 9.53, 2.1], [1.53, 2.92, 11.19], [5.22, 4.98, 2.17], [0.36, 6.33, 8.23], [2.23, 6.3, 0.02], [10.83, 8.38, 1.38], [9.49, 0.6, 6.07], [2.27, 8.94, 6.75], [7.01, 10.97, 8.24], [7.49, 6.07, 8.86], [0.25, 11.48, 8.51], [2.34, 6.29, 3.99], [6.09, 11.5, 4.18], [9.79, 8.91, 9.6], [3.58, 0.42, 7.29], [8.11, 2.86, 3.32], [4.03, 3.73, 8.58], [4.66, 8.39, 9.1], [0.59, 2.7, 5.37], [7.45, 2.7, 10.63], [7.24, 7.83, 0.41], [10.59, 0.39, 0.52]], "N": [[4.96, 10.01, 7.29], [7.46, 7.49, 5.3], [2.8, 10.38, 9.37], [5.31, 3.76, 6.43], [5.0, 6.99, 6.79], [10.39, 9.32, 5.06], [10.09, 7.0, 6.78], [0.44, 4.86, 0.74]], "O": [[11.24, 0.66, 4.61], [5.88, 9.69, 1.18], [2.01, 8.66, 0.47], [4.6, 1.0, 5.39], [11.47, 10.29, 10.77], [2.73, 2.78, 6.6], [11.07, 10.47, 2.29], [2.01, 10.98, 3.17], [1.24, 6.8, 6.18], [0.71, 4.63, 4.03], [1.37, 8.76, 4.58], [6.48, 6.8, 2.27], [6.34, 3.92, 9.0], [7.72, 4.78, 6.77], [4.31, 5.04, 4.36], [3.45, 6.59, 2.01], [8.51, 9.75, 11.47], [5.51, 2.71, 3.42], [5.67, 1.02, 11.39], [4.43, 0.27, 2.57], [3.17, 1.61, 9.56], [3.09, 4.55, 10.46], [7.2, 4.96, 3.98], [0.39, 8.93, 8.43], [0.79, 1.49, 1.25], [9.88, 5.99, 4.19], [5.94, 6.92, 10.32], [0.17, 7.04, 2.95], [9.99, 3.21, 2.19], [7.15, 0.6, 2.04], [3.0, 11.47, 0.5], [9.71, 3.21, 5.12], [1.53, 11.05, 6.52], [8.44, 0.69, 11.07], [7.44, 1.57, 5.52], [7.75, 8.52, 8.19], [6.62, 3.38, 1.06], [2.44, 2.32, 3.85], [9.6, 10.6, 7.83], [11.32, 1.66, 10.1], [0.09, 4.44, 9.71], [2.46, 7.48, 9.44], [4.79, 9.31, 4.29], [8.77, 8.3, 2.35], [8.95, 6.89, 10.45], [3.53, 2.56, 1.2], [7.44, 10.24, 5.89], [11.55, 7.22, 10.71], [9.22, 4.18, 10.08], [11.22, 1.67, 7.36], [5.75, 10.45, 10.21], [8.66, 2.22, 8.18], [9.66, 5.95, 1.3], [5.82, 1.34, 8.14], [10.94, 4.35, 7.23]]}}, "density": {"method": "The volume that VASP's r²SCAN+rVV10 gave after the learned potential's quench.", "known_error": "It was 4% from the measured density (root mean square) in 45 oxide glasses and dense films.", "g_per_cm3": 7.4}, "thermal_conductivity": {"method": "Calculated by the harmonic theory of Allen and Feldman, in r²SCAN+rVV10 without spin, by our plane-wave PAW DFT code. That relaxed the cell's atoms again at its volume, to 0.003 eV/Å, and found its force constants by perturbation theory, at 500 eV and Γ. They were interpolated to 4×4×4 wavevectors, with the long-ranged forces of the Born charges. A mode's diffusivity sums its couplings to the others by the heat flux, and we gave that sum's delta function a Gaussian's standard deviation of 0.89 meV, which is four spacings of the lower half of the modes. The modes have Bose–Einstein statistics, and the structure is frozen at every temperature. Anharmonicity, the long free paths of sound waves, any electrons' heat and a film's interfaces are left out.", "known_error": "It usually reads low, and it failed its check on films. For about 55 bulk oxide glasses at room temperature, it gave a median 0.8 of the measured value, and 0.65 to 1.1 for eight in ten. About a quarter of those were measured as diffusivities, which we multiplied by our own heat capacities. For 19 oxide and nitride films the median was 0.8 too, but that range was 0.5 to 1.6, and it predicted the changes between one laboratory's films no better than assuming none. In–Zn and In–Ga–Zn oxides read 0.45 to 0.75, and no oxide of Hf or Zr could be checked. Other temperatures are nearly unchecked, and the cold values can be much lower still, as Si₃N₄'s was at 100 K.", "at_300_k_w_per_m_k": 0.698, "along_x_y_and_z_at_300_k_w_per_m_k": [0.67, 0.754, 0.67], "by_temperature_w_per_m_k": {"100 K": 0.391, "150 K": 0.514, "200 K": 0.6, "250 K": 0.658, "300 K": 0.698, "400 K": 0.746, "500 K": 0.771, "600 K": 0.786}}, "dielectric_response": {"method": "Perturbation theory in r²SCAN+rVV10 by our DFT code, on a shifted 2×2×2 mesh, with the ions' part from the harmonic modes at Γ. One soft mode can dominate that part in a cell.", "known_error": "These weren't themselves checked against measurements. In 356 oxide cells both constants were a median 2% above those of a method in VASP, whose static constant erred by about 25% against measured oxides. That one was 1.6 to 1.8 times too high for five of nine films with much La or Zr, and only 0.4 to 0.6 of the four highest measured constants, those of Nb₂O₅, SrTa₂O₆, LaLuO₃ and a bismuth borate.", "electronic_dielectric_constant": 4.53, "static_dielectric_constant": 21.9, "mean_born_charges_e": {"Hf": 4.56, "La": 4.16, "N": -3.12, "O": -2.62}}, "run_times": ["r²SCAN+rVV10 relaxation, perturbation theory with a field and Allen–Feldman sums in our DFT code (102 atoms): 1,050 s on 16 vCPUs (AMD EPYC)."]}